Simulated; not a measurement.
{"material": "ScCo on ZnO(000-1)", "family": "contacts to zinc oxide and gallium oxide", "design": {"semiconductor": "ZnO", "face": "(000-1)", "contact": "ScCo"}, "name": "ScCo on ZnO(000-1)", "semiconductor": "ZnO", "semiconductor_face": "(000-1)", "contact": "ScCo", "contact_structure": "relaxed from COD 1523971", "contact_space_group": "Pm-3m", "spin": "none, so any magnetic order is left out", "terminating_element": null, "segregated_element": null, "method": "Periodic cells of alternating semiconductor and contact, each with two interfaces and its own orientation of the contact, which takes the strain. The learned potential PET-MAD chose each cell's endings and arrangement. Our DFT code then relaxed all but the semiconductor's middle in r²SCAN (PAW, 480 eV). A barrier joins r²SCAN's Fermi level to the bulk's HSE06 band edges through the electrostatic potential in that middle, with spin–orbit coupling in the valence edge. It is the named face's, and the interface energy is the mean of that face's and the opposite one's. The interface energy is against the bulk semiconductor and the strained contact, whose strain energy is the learned potential's, at the chemical potentials given, which are in the middle of any range that is left free, and against the pure element for any added atoms. That with no reservoir has each cell at the potentials that favour it least, of those that the two crystals allow. A relaxation has settled once its forces are under 0.12 eV/Å and the next step promises under 0.03 eV, or once they are under 0.35 eV/Å and two steps have gained under 0.03 eV.", "check_against_measurements": {"summary": "This method failed its comparison with measurements on such contacts. Against published electron barriers of 28 contacts on ZnO and β-Ga₂O₃, it was 0.57 eV off (root mean square), and 0.28 eV too low on average. The difference between two contacts was 0.75 eV off, which is worse than the 0.25 eV of predicting none, as it makes barriers vary with the metal far more than measured ones do. Compounds and interface energies are unchecked. That comparison came before the search was made to favour stoichiometric faces, and a rerun of most of its cases was still worse than predicting none. The calculated gaps of ZnO and β-Ga₂O₃ are only 2.50 and 4.19 eV, against a measured 3.35 (as quoted in Allen's thesis, University of Canterbury, 2008) and 4.88 (as quoted by Mock et al., Physical Review B 96, 245205, 2017), so hole barriers are probably too low. So these values are this method's, and aren't known to be a real contact's.", "properties": {}}, "notes": ["on this polar face the barrier is rough, as the potential's slope in the semiconductor's middle is followed in a straight line to the face", "every interface is clean and at 0 K; the search lets the outer 3 to 4 Å of each crystal mix, which for a reactive metal can take up most or all of the contact, as that may be only 11 Å thick", "the search is short and can miss the lowest arrangement, and the barriers have no image lowering or band bending", "the k-mesh is shifted to leave out the zone's centre, so states at a band's very edge aren't sampled; a negative barrier means that the Fermi level lies in the band, and its size is rough", "VASP supplied the band edges' small steps from the k-mesh to the true extrema, and the spin–orbit shift", "in choosing the cells, any more or less O than a stoichiometric face has was priced at whichever end of the semiconductor's range of chemical potentials favours it least", "the search could add or remove outer atoms, so the element that meets the contact needn't be the one that usually ends this face"], "caution": "Some of these results are doubtful; see the notes after them.", "electron_barrier_eV": 0.14, "hole_barrier_eV": 2.36, "hse06_band_gap_eV": 2.5, "interface_energy_J_per_m2": -3.58, "interface_energy_with_no_reservoir_J_per_m2": -1.56, "values_are": "means over the cells", "cells_without_a_result": 0, "barrier_standard_error_eV": 0.27, "barrier_standard_error_is": "from the 0.27 eV by which such a contact's cells usually scatter", "chemical_potentials_against_the_elements_eV": {"Zn": -1.64, "O": -1.64, "Sc": -0.32, "Co": -0.32}, "cells": [{"contact_face": "(111)", "contact_strains_percent": [-3.5, -3.5], "area_angstrom2": 63.6, "formula": "Co26O64Sc30Zn55", "electron_barrier_eV": 0.14, "hole_barrier_eV": 2.36, "interface_energy_J_per_m2": -3.58, "rough_electron_barrier_at_the_opposite_face_eV": -0.56, "depth_of_the_deepest_atom_whose_bonding_differs_from_the_bulks_angstrom": 5.8, "k_mesh": [4, 4, 1], "largest_force_eV_per_angstrom": 0.101, "relaxation_settled": true, "thickest_mixed_layer_angstrom": 3.4, "contact_atoms": 56, "contact_atoms_over_3.6_angstrom_from_the_semiconductors": 21, "structure_from_the_learned_potential": {"lattice_angstrom": [[6.478, 5.61, 0.0], [-8.097, 2.805, 0.0], [-3.632, -1.569, 35.743]], "species": ["Co", "Co", "Co", "Co", "Sc", "Sc", "O", "Sc", "Co", "Co", "Co", "Co", "O", "O", "O", "O", "Sc", "Sc", "Sc", "O", "Sc", "Sc", "O", "O", "Sc", "O", "O", "O", "Zn", "O", "O", "O", "Zn", "Zn", "O", "Zn", "Zn", "Zn", "Zn", "Zn", "Zn", "Zn", "Zn", "Zn", "Zn", "Zn", "O", "O", "O", "O", "O", "O", "O", "Zn", "Zn", "Zn", "Zn", "Zn", "Zn", "Zn", "O", "O", "O", "O", "O", "O", "O", "Zn", "Zn", "Zn", "Zn", "Zn", "Zn", "Zn", "O", "O", "O", "O", "O", "O", "O", "Zn", "Zn", "Zn", "Zn", "Zn", "Zn", "Zn", "O", "O", "O", "O", "O", "O", "O", "Zn", "Zn", "Zn", "Zn", "Zn", "Zn", "Zn", "O", "O", "O", "O", "O", "O", "O", "Zn", "Zn", "Zn", "Zn", "Zn", "Zn", "Zn", "O", "O", "O", "O", "O", "O", "O", "Zn", "Zn", "Sc", "Zn", "Sc", "O", "O", "O", "O", "O", "O", "O", "Sc", "Zn", "Sc", "Co", "Zn", "Sc", "Zn", "Co", "Co", "Co", "Co", "Co", "Sc", "Sc", "Sc", "Sc", "Co", "Co", "Co", "Co", "Sc", "Sc", "Sc", "Sc", "Co", "Co", "Co", "Co", "Sc", "Sc", "Sc", "Sc", "Co", "Co", "Co", "Co", "Sc", "Sc", "Sc", "Sc"], "cartesian_positions_angstrom": [[-3.08, 3.992, -14.346], [4.021, 5.612, -14.357], [0.862, 2.674, -14.118], [-0.737, 4.415, -13.647], [-4.078, 1.692, -13.384], [3.463, 3.236, -13.291], [5.124, 4.517, -13.141], [0.029, 0.372, -13.033], [-1.469, 2.486, -12.811], [1.388, 4.667, -12.736], [-5.081, 3.754, -12.768], [-2.901, 4.142, -12.118], [-6.524, 3.146, -11.746], [1.595, 6.314, -11.671], [2.772, 3.824, -11.382], [-0.891, 1.432, -11.283], [3.743, 5.764, -11.114], [1.192, 2.356, -11.131], [-0.276, 5.346, -10.984], [-2.223, 4.715, -10.421], [-5.157, 2.419, -10.337], [-4.006, 5.619, -10.059], [4.77, 4.683, -9.83], [-3.29, 1.584, -9.734], [-1.688, 2.818, -9.868], [0.212, 3.678, -9.856], [-5.598, 4.384, -9.64], [-0.165, 6.83, -9.542], [-1.898, 7.079, -8.571], [-3.345, 5.659, -7.799], [-1.78, 2.751, -7.706], [-5.111, 2.73, -7.466], [-6.526, 4.2, -7.836], [0.729, 3.97, -7.882], [-0.104, 0.305, -7.555], [-3.45, 3.727, -7.533], [-2.145, 0.756, -7.741], [0.739, 6.467, -7.78], [3.161, 4.1, -7.461], [-4.948, 2.74, -5.417], [-3.2, 5.667, -5.495], [-1.541, 2.798, -5.597], [-0.002, 5.543, -5.688], [-0.007, 0.004, -5.568], [1.601, 2.804, -5.653], [3.243, 5.677, -5.554], [-6.511, 3.774, -4.909], [3.241, 3.74, -4.936], [-3.241, 3.74, -5.094], [-1.578, 6.548, -4.958], [-1.603, 0.971, -4.907], [0.01, 3.734, -4.913], [1.609, 6.495, -4.885], [-6.478, 3.74, -2.929], [3.239, 3.74, -2.929], [-3.239, 3.74, -2.929], [-1.619, 6.545, -2.929], [-1.619, 0.935, -2.929], [0.0, 3.74, -2.929], [1.619, 6.545, -2.929], [-4.858, 2.805, -2.296], [-3.239, 5.61, -2.296], [-1.619, 2.805, -2.296], [0.0, 5.61, -2.296], [0.0, 0.0, -2.296], [1.619, 2.805, -2.296], [3.239, 5.61, -2.296], [-4.858, 2.805, -0.316], [-3.239, 5.61, -0.316], [-1.619, 2.805, -0.316], [0.0, 5.61, -0.316], [0.0, 0.0, -0.316], [1.619, 2.805, -0.316], [3.239, 5.61, -0.316], [-6.478, 3.74, 0.316], [3.239, 3.74, 0.316], [-3.239, 3.74, 0.316], [-1.619, 6.545, 0.316], [-1.619, 0.935, 0.316], [0.0, 3.74, 0.316], [1.619, 6.545, 0.316], [-6.478, 3.74, 2.296], [3.239, 3.74, 2.296], [-3.239, 3.74, 2.296], [-1.619, 6.545, 2.296], [-1.619, 0.935, 2.296], [0.0, 3.74, 2.296], [1.619, 6.545, 2.296], [-4.858, 2.805, 2.929], [-3.239, 5.61, 2.929], [-1.619, 2.805, 2.929], [0.0, 5.61, 2.929], [0.0, 0.0, 2.929], [1.619, 2.805, 2.929], [3.239, 5.61, 2.929], [-4.857, 2.805, 4.91], [-3.215, 5.593, 4.904], [-1.63, 2.8, 4.89], [-0.012, 5.623, 4.894], [-0.009, -0.011, 4.904], [1.611, 2.792, 4.907], [3.241, 5.614, 4.893], [-6.487, 3.73, 5.51], [3.252, 3.736, 5.506], [-3.227, 3.735, 5.56], [-1.618, 6.539, 5.598], [-1.627, 0.942, 5.552], [-0.017, 3.752, 5.528], [1.617, 6.525, 5.538], [3.255, 3.738, 7.44], [-0.068, 3.762, 7.464], [1.638, 6.597, 7.493], [-1.546, 0.947, 7.512], [-3.29, 3.657, 7.533], [-6.493, 3.62, 7.498], [-1.614, 6.636, 7.569], [1.593, 2.815, 7.959], [-4.879, 2.783, 8.103], [-0.02, 0.03, 8.206], [3.251, 5.605, 8.14], [-3.234, 5.582, 8.169], [-1.61, 2.813, 8.265], [0.031, 5.603, 8.268], [1.497, 2.552, 9.798], [3.407, 5.599, 10.018], [-3.294, 5.512, 10.169], [-1.689, 2.762, 10.208], [0.085, 5.704, 10.265], [3.1, 3.655, 10.587], [-1.66, 6.571, 10.665], [-6.5, 3.869, 10.904], [-3.246, 3.706, 10.883], [0.076, 3.753, 10.856], [-1.761, 0.949, 11.111], [1.847, 5.947, 11.332], [-8.033, 2.833, 11.483], [-4.932, 3.445, 12.02], [1.961, 4.044, 12.233], [0.891, 6.752, 12.804], [-0.725, 3.819, 12.914], [-2.82, 1.231, 12.938], [-3.477, 5.262, 13.596], [-6.864, 2.632, 13.83], [-0.99, 5.921, 14.164], [-0.262, 1.618, 14.181], [3.16, 4.39, 14.272], [-4.5, 2.883, 14.31], [2.142, 2.093, 14.953], [5.409, 4.858, 14.978], [1.358, 6.08, 15.077], [-1.98, 3.435, 15.15], [-6.746, 2.492, 16.076], [-2.724, 1.095, 15.93], [-3.555, 5.298, 16.074], [0.49, 3.839, 15.976], [2.947, 4.346, 16.928], [-1.09, 5.769, 16.905], [-0.275, 1.547, 16.866], [-4.383, 2.94, 16.93], [5.372, 4.806, 17.807], [1.32, 6.224, 17.799], [2.144, 2.018, 17.853], [-1.933, 3.418, 17.843], [0.515, 3.846, 18.742], [-3.549, 5.286, 18.744], [-2.715, 1.081, 18.692], [-6.789, 2.516, 18.75], [2.93, 4.325, 19.652], [-1.103, 5.747, 19.624], [-0.268, 1.567, 19.691], [-4.413, 2.913, 19.677], [-2.033, 3.408, 20.548], [2.294, 1.992, 20.82], [1.358, 6.192, 20.48], [5.323, 4.85, 20.516]]}, "structure_relaxed_in_r2scan": {"lattice_angstrom": [[6.478, 5.61, 0.0], [-8.097, 2.805, 0.0], [-3.633, -1.531, 35.726]], "species": ["Co", "Co", "Co", "Co", "Sc", "Sc", "O", "Sc", "Co", "Co", "Co", "Co", "O", "O", "O", "O", "Sc", "Sc", "Sc", "O", "Sc", "Sc", "O", "O", "Sc", "O", "O", "O", "Zn", "O", "O", "O", "Zn", "Zn", "O", "Zn", "Zn", "Zn", "Zn", "Zn", "Zn", "Zn", "Zn", "Zn", "Zn", "Zn", "O", "O", "O", "O", "O", "O", "O", "Zn", "Zn", "Zn", "Zn", "Zn", "Zn", "Zn", "O", "O", "O", "O", "O", "O", "O", "Zn", "Zn", "Zn", "Zn", "Zn", "Zn", "Zn", "O", "O", "O", "O", "O", "O", "O", "Zn", "Zn", "Zn", "Zn", "Zn", "Zn", "Zn", "O", "O", "O", "O", "O", "O", "O", "Zn", "Zn", "Zn", "Zn", "Zn", "Zn", "Zn", "O", "O", "O", "O", "O", "O", "O", "Zn", "Zn", "Zn", "Zn", "Zn", "Zn", "Zn", "O", "O", "O", "O", "O", "O", "O", "Zn", "Zn", "Sc", "Zn", "Sc", "O", "O", "O", "O", "O", "O", "O", "Sc", "Zn", "Sc", "Co", "Zn", "Sc", "Zn", "Co", "Co", "Co", "Co", "Co", "Sc", "Sc", "Sc", "Sc", "Co", "Co", "Co", "Co", "Sc", "Sc", "Sc", "Sc", "Co", "Co", "Co", "Co", "Sc", "Sc", "Sc", "Sc", "Co", "Co", "Co", "Co", "Sc", "Sc", "Sc", "Sc"], "cartesian_positions_angstrom": [[-3.132, 3.932, -14.385], [3.974, 5.549, -14.31], [0.838, 2.583, -14.163], [-0.806, 4.307, -13.6], [-4.24, 1.603, -13.377], [3.42, 3.167, -13.252], [5.066, 4.463, -13.118], [-0.004, 0.311, -13.01], [-1.656, 2.336, -12.775], [1.32, 4.569, -12.743], [-5.079, 3.682, -12.768], [-2.784, 4.149, -12.152], [-6.53, 3.096, -11.744], [1.481, 6.206, -11.646], [2.784, 3.729, -11.341], [-0.966, 1.325, -11.288], [3.67, 5.711, -11.163], [1.187, 2.313, -11.136], [-0.361, 5.268, -10.929], [-2.356, 4.622, -10.344], [-5.264, 2.332, -10.292], [-4.072, 5.618, -9.786], [4.587, 4.743, -9.601], [-3.381, 1.553, -9.773], [-1.723, 2.724, -9.796], [0.16, 3.575, -9.882], [-5.642, 4.316, -9.62], [-0.288, 6.778, -9.525], [-1.946, 6.977, -8.408], [-3.271, 5.547, -7.752], [-1.663, 2.803, -7.699], [-5.061, 2.689, -7.473], [-6.443, 4.178, -7.755], [1.092, 3.883, -8.027], [0.085, 0.186, -7.424], [-3.385, 3.627, -7.472], [-1.695, 0.91, -7.222], [0.71, 6.378, -7.77], [3.013, 5.368, -8.317], [-4.927, 2.698, -5.434], [-3.293, 5.749, -5.693], [-1.543, 2.901, -5.444], [-0.041, 5.557, -5.68], [0.104, -0.052, -5.422], [1.613, 2.827, -5.72], [3.185, 5.581, -5.663], [-6.436, 3.784, -4.875], [3.203, 3.752, -4.936], [-3.259, 3.78, -5.098], [-1.655, 6.498, -4.91], [-1.552, 0.995, -4.93], [0.053, 3.761, -4.881], [1.633, 6.475, -4.869], [-6.478, 3.74, -2.929], [3.239, 3.74, -2.929], [-3.239, 3.74, -2.929], [-1.619, 6.545, -2.929], [-1.619, 0.935, -2.929], [0.0, 3.74, -2.929], [1.619, 6.545, -2.929], [-4.858, 2.805, -2.296], [-3.239, 5.61, -2.296], [-1.619, 2.805, -2.296], [0.0, 5.61, -2.296], [0.0, 0.0, -2.296], [1.619, 2.805, -2.296], [3.239, 5.61, -2.296], [-4.858, 2.805, -0.316], [-3.239, 5.61, -0.316], [-1.619, 2.805, -0.316], [0.0, 5.61, -0.316], [0.0, 0.0, -0.316], [1.619, 2.805, -0.316], [3.239, 5.61, -0.316], [-6.478, 3.74, 0.316], [3.239, 3.74, 0.316], [-3.239, 3.74, 0.316], [-1.619, 6.545, 0.316], [-1.619, 0.935, 0.316], [0.0, 3.74, 0.316], [1.619, 6.545, 0.316], [-6.478, 3.74, 2.296], [3.239, 3.74, 2.296], [-3.239, 3.74, 2.296], [-1.619, 6.545, 2.296], [-1.619, 0.935, 2.296], [0.0, 3.74, 2.296], [1.619, 6.545, 2.296], [-4.858, 2.805, 2.929], [-3.239, 5.61, 2.929], [-1.619, 2.805, 2.929], [0.0, 5.61, 2.929], [0.0, 0.0, 2.929], [1.619, 2.805, 2.929], [3.239, 5.61, 2.929], [-4.844, 2.808, 4.92], [-3.209, 5.597, 4.909], [-1.616, 2.808, 4.895], [-0.005, 5.624, 4.896], [0.001, -0.006, 4.916], [1.622, 2.8, 4.914], [3.255, 5.614, 4.897], [-6.475, 3.736, 5.493], [3.263, 3.74, 5.511], [-3.214, 3.739, 5.554], [-1.609, 6.538, 5.584], [-1.619, 0.95, 5.539], [-0.005, 3.756, 5.533], [1.626, 6.523, 5.518], [3.276, 3.739, 7.459], [-0.037, 3.776, 7.483], [1.651, 6.586, 7.482], [-1.539, 0.969, 7.515], [-3.26, 3.668, 7.545], [-6.47, 3.635, 7.503], [-1.596, 6.626, 7.574], [1.614, 2.812, 7.965], [-4.854, 2.781, 8.06], [-0.004, 0.034, 8.142], [3.27, 5.615, 8.131], [-3.216, 5.584, 8.177], [-1.585, 2.827, 8.262], [0.05, 5.618, 8.271], [1.51, 2.587, 9.826], [3.437, 5.624, 10.017], [-3.268, 5.535, 10.193], [-1.633, 2.795, 10.229], [0.129, 5.765, 10.29], [3.114, 3.683, 10.558], [-1.637, 6.609, 10.623], [-6.447, 3.843, 10.862], [-3.209, 3.723, 10.87], [0.121, 3.796, 10.819], [-1.719, 0.982, 11.077], [1.921, 6.013, 11.329], [-7.997, 2.85, 11.485], [-4.908, 3.459, 12.038], [1.99, 4.105, 12.216], [0.847, 6.754, 12.808], [-0.696, 3.834, 12.937], [-2.85, 1.248, 12.894], [-3.558, 5.252, 13.612], [-6.975, 2.601, 13.843], [-1.047, 5.901, 14.2], [-0.338, 1.62, 14.158], [3.112, 4.403, 14.32], [-4.56, 2.881, 14.332], [2.088, 2.08, 14.941], [5.345, 4.842, 14.989], [1.32, 6.071, 15.055], [-2.046, 3.423, 15.122], [-6.764, 2.452, 16.108], [-2.785, 1.084, 15.946], [-3.605, 5.284, 16.092], [0.429, 3.836, 16.011], [2.896, 4.322, 16.951], [-1.147, 5.744, 16.919], [-0.334, 1.532, 16.844], [-4.425, 2.93, 16.943], [5.325, 4.793, 17.806], [1.265, 6.201, 17.796], [2.086, 1.988, 17.852], [-1.98, 3.402, 17.828], [0.463, 3.818, 18.756], [-3.607, 5.268, 18.783], [-2.771, 1.062, 18.691], [-6.844, 2.496, 18.736], [2.866, 4.32, 19.66], [-1.15, 5.727, 19.616], [-0.327, 1.543, 19.674], [-4.463, 2.883, 19.658], [-2.08, 3.366, 20.542], [2.228, 1.96, 20.825], [1.301, 6.167, 20.49], [5.27, 4.837, 20.502]]}}], "notes_on_the_results": {"notes": ["in cell 1 one or more of the contact's atoms have at least four O neighbours, as in their oxide, which the mixed layer's thickness can miss; the barrier is that of this reacted interface", "in cell 1 the two interfaces together hold much more O than the semiconductor's formula gives, as the search could add and remove atoms; a real contact with less O to draw on could have another barrier", "at electron barriers under 0.37 eV the Fermi level is inside r²SCAN's own conduction band, whose electrons may hold the barrier up", "in its cell the two crystals have mixed, so the interface isn't abrupt: the barrier there is that of the mixed layer found, and not of the contact's own crystal and face, and the interface energy includes the heat of that reaction, as far as this thin cell and short search let it go", "the search could add or remove atoms at the chemical potentials given, as if from a reservoir, and the interface energy includes what that gained; had the two crystals been their only source, with pure elements left over, the same cells would give −1.56 J/m², or less if those elements reacted in turn"]}, "run_times": ["structure search with the learned potential PET-MAD (175 atoms): 615 s on 16 vCPUs (Intel Xeon).", "r²SCAN relaxation in our DFT code (175 atoms): 472 s on 16 vCPUs (AMD EPYC).", "r²SCAN single point in our DFT code (175 atoms): 1,881 s on 16 vCPUs (Intel Xeon)."]}